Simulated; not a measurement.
{"formula": "Sr2GeN2", "space_group": "P4_2/mbc", "property": "electric field gradients and quadrupole couplings", "method": {"name": "r²SCAN", "program": "dft", "known_error": "In our tests on 74 crystals, 83 quadrupole couplings of various elements lay typically 10% from the measured ones, and within 25% four times in five, though small ones can be far off."}, "notes": ["The gradients are for atoms at rest. Vzz is the tensor's principal value of largest size. A coupling is the size of eQVzz/h, for the isotope's tabulated quadrupole moment Q (Stone, IAEA, INDC(NDS)-0833, 2021). A site's number counts its element's sites in the structure's order."], "caution": "Some of these results are doubtful; see the notes after them.", "values": {"sites": {"Sr1": {"Vzz_1e21_V_per_m2": 5.78, "asymmetry": 0.8, "isotope": "87Sr", "quadrupole_coupling_size_MHz": 42.6, "highest_NQR_line_MHz": 6.72}, "Sr2": {"Vzz_1e21_V_per_m2": 3.19, "asymmetry": 0.84, "isotope": "87Sr", "quadrupole_coupling_size_MHz": 23.5, "highest_NQR_line_MHz": 3.69}, "Ge": {"Vzz_1e21_V_per_m2": 20.2, "asymmetry": 0.29, "isotope": "73Ge", "quadrupole_coupling_size_MHz": 95.7, "highest_NQR_line_MHz": 15.9}, "N1": {"Vzz_1e21_V_per_m2": 3.93, "asymmetry": 0.93, "Vzz_axis": "at right angles to c (towards a neighbouring Ge)", "isotope": "14N", "quadrupole_coupling_size_MHz": 1.94, "highest_NQR_line_MHz": 1.91}, "N2": {"Vzz_1e21_V_per_m2": -3.3, "asymmetry": 0.9, "Vzz_axis": "at right angles to c", "isotope": "14N", "quadrupole_coupling_size_MHz": 1.63, "highest_NQR_line_MHz": 1.59}}}, "structure": {"cell": {"a": 11.768, "c": 5.387}, "sites": [["Sr", "8h", 0.0222, 0.3483, 0], ["Sr", "8h", 0.133, 0.919, 0], ["Ge", "8h", 0.2441, 0.6508, 0], ["N", "8h", 0.0989, 0.1337, 0], ["N", "8h", 0.1656, 0.5119, 0]], "relaxed_in": "r²SCAN", "starting_structure": "a measured one from the Crystallography Open Database"}, "ground_state": {"method": "r²SCAN", "program": "dft", "energy_above_hull_meV_per_atom": 0, "magnetic_order": "none"}, "notes_on_the_results": {"notes": ["By Löwdin's projections, N1's p orbital along the axis of Vzz holds 1.29 electrons, and the two across it 1.48 each on average; N2's p orbital along the axis of Vzz holds 1.51 electrons, and the two across it 1.36 each on average. These counts move charge from anions to cations, so they compare only between sites with like neighbours, and to about 0.03 electron. In our tests an imbalance of under 0.2 electron followed the gradient poorly.", "At Sr1, Sr2 and Ge, a coarser mesh of k-points may change the gradient by up to a quarter, or by 0.04 × 10²¹ V/m² where it is small.", "Where the asymmetry is near 1, Vzz's sign and axis say little.", "The remaining notes are on the crystal's structure and ground state.", "The ground state's bands, in r²SCAN, touch or overlap only slightly, and that functional can close a real gap."]}, "run_times": {"this_property": ["r²SCAN single point with electric field gradients, 2 runs (40 atoms): 15 s (72 k-points) and 21 s (160 k-points) on 16 vCPUs (AMD EPYC).", "r²SCAN single point (40 atoms, 126 k-points): 55 s on 16 vCPUs (AMD EPYC).", "Together these used 24 vCPU-minutes."]}}